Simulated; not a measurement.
{"formula": "CrVO3", "space_group": "R-3", "property": "lattice thermal conductivity", "of": {"temperature_K": 300}, "method": {"name": "the phonons' Boltzmann equation with three-phonon, four-phonon and isotope scattering but none by spins, and wave-like tunnelling between branches, on forces from r²SCAN+U", "program": "The DFT code, phono3py 4.13 and FourPhonon 1.3, with our own scripts for the force constants", "known_error": "In our test of r²SCAN near 300 K on 44 crystals that are bonded in three dimensions, it lay typically 13% above single crystals' measured values and 50% above polycrystals', and one in ten was off by a factor of 2. None of those was a metal or a magnet, or held hydrogen."}, "notes": ["The conductivity is a mean over directions, for the perfect lattice as it is at 0 K, whether or not that survives to this temperature.", "The force constants were fitted to the forces in 70 randomly displaced supercells, with Born charges found by perturbation theory with PBEsol+U, on the crystal as relaxed in that, with a U of 2.8 eV on Cr and 2.4 eV on V.", "The forces are those of the antiferromagnetic state that was calculated, at 0 K. Heat that the spins carry is left out, and so is their scattering of phonons. That scattering would lower the lattice's part, above all where the spins are disordered. In our test at 300 K, MnF₂, MnO and MnTe, and NiO and Fe₂O₃ with a U, came out at 0.7 to 1.4 times their measured conductivities, but Cr₂O₃ at 3.4 times.", "The strongest bonds set the cubic forces' share, which says little of a loosely held atom.", "The carriers' medians are weighted by the heat that each mode carries, and that of the free path needn't be the product of the other two. These medians follow whichever modes still carry the heat, so more scattering can raise them.", "Branches are counted from the lowest at each wavevector.", "The phonons' mesh has 1,089 wavevectors, and a listed mode's share of the heat is that of all its equivalent wavevectors together. The modes nearest Γ also stand for the longer waves that the mesh misses, so their shares, and those of the lowest frequencies, depend on the mesh.", "Tunnelling between branches is in the conductivity, and is left out of the shares of the heat and of the medians.", "The grains' walls are taken to scatter every phonon. The values by axis within one grain include tunnelling.", "The crystal is taken as perfectly ordered, and any mixing of its elements on one kind of site, as in a solid solution, would usually lower the conductivity, and greatly if their masses differ widely.", "The heat capacity and the diffusivity too are the vibrations' alone.", "Wavevectors q are in the reciprocal axes of the conventional cell.", "The remaining notes are on the crystal's structure and ground state.", "In our tests on oxides, the gap in r²SCAN with a U missed measured ones by 0.5 eV on average, and was about as often too wide as too narrow.", "r²SCAN+U can choose the wrong magnetic order, or give one to a crystal that really has none."], "structure": {"cell": {"a": 4.991, "c": 13.812}, "sites": [["Cr", "6c", 0, 0, 0.1531], ["V", "6c", 0, 0, 0.3504], ["O", "18f", 0.001, 0.3064, 0.7511]], "relaxed_in": "r²SCAN+U (U = 1 eV on Cr and 1 eV on V)", "starting_structure": "a calculated one from the Open Quantum Materials Database"}, "values": {"conductivity_W_per_m_K": 34, "conductivity_by_axis_W_per_m_K": {"a": 33, "b": 33, "c": 36}, "isotopically_pure_conductivity_W_per_m_K": 34, "conductivity_in_100_nm_grains_W_per_m_K": 18, "conductivity_by_axis_within_one_100_nm_grain_W_per_m_K": {"a": 18, "b": 18, "c": 19}, "frequency_below_which_heat_is_carried_in_100_nm_grains_cm-1": {"50%": 164, "90%": 304}, "percent_of_heat_by_the_lowest_three_branches_in_100_nm_grains": 65, "lattice_thermal_diffusivity_mm2_per_s": 11, "isochoric_heat_capacity_MJ_per_m3_K": 3.04, "heat_carriers": {"median_free_path_nm": 68, "median_speed_km_per_s": 4.3, "median_lifetime_ps": 14, "percent_of_heat_capacity_that_carries_half_the_heat": 1.4}, "frequency_below_which_heat_is_carried_cm-1": {"50%": 116, "90%": 270}, "percent_of_heat_by_frequency_cm-1": {"0 to 50": 12, "50 to 100": 32, "100 to 150": 21, "150 to 200": 14, "200 to 250": 8, "250 to 300": 7, "300 to 350": 3, "over 350": 2}, "percent_of_heat_by_branch": {"1": 33, "2": 20, "3": 27, "4": 4, "5": 2, "6": 3, "7 to 30": 12}, "modes_that_carry_the_most_heat": [{"branch": 3, "at": "q = (1/11, 0, 0)", "equivalent_wavevectors": 6, "frequency_cm-1": 59, "speed_km_per_s": 8.4, "lifetime_ps": 92, "percent_of_heat": 7.2}, {"branch": 1, "at": "q = (1/11, 0, 0)", "equivalent_wavevectors": 6, "frequency_cm-1": 32, "speed_km_per_s": 4.5, "lifetime_ps": 160, "percent_of_heat": 3.6}, {"branch": 3, "at": "q = (0, 0, 1/3)", "equivalent_wavevectors": 2, "frequency_cm-1": 68, "speed_km_per_s": 8.3, "lifetime_ps": 100, "percent_of_heat": 3.6}, {"branch": 1, "at": "q = (1/11, 0, 1/3)", "equivalent_wavevectors": 6, "frequency_cm-1": 46, "speed_km_per_s": 4.3, "lifetime_ps": 160, "percent_of_heat": 3.2}, {"branch": 1, "at": "q = (0, 1/11, 1/3)", "equivalent_wavevectors": 6, "frequency_cm-1": 46, "speed_km_per_s": 4.3, "lifetime_ps": 120, "percent_of_heat": 2.4}, {"branch": 2, "at": "q = (1/11, 0, 0)", "equivalent_wavevectors": 6, "frequency_cm-1": 35, "speed_km_per_s": 5.0, "lifetime_ps": 64, "percent_of_heat": 1.8}, {"branch": 3, "at": "q = (1/11, 0, 1/3)", "equivalent_wavevectors": 6, "frequency_cm-1": 93, "speed_km_per_s": 8.4, "lifetime_ps": 21, "percent_of_heat": 1.6}, {"branch": 2, "at": "q = (0, 1/11, 1/3)", "equivalent_wavevectors": 6, "frequency_cm-1": 51, "speed_km_per_s": 4.8, "lifetime_ps": 60, "percent_of_heat": 1.6}], "heat_capacity_weighted_anharmonic_linewidth_percent_of_frequency": 0.63, "cubic_forces_at_classical_thermal_displacements_percent_of_harmonic": 14, "four_phonon_percent_of_heat_carrying_phonons_scattering": 2, "tunnelling_percent_of_conductivity": 1}, "ground_state": {"method": "r²SCAN+U", "program": "dft", "energy_above_hull_meV_per_atom": 1, "magnetic_order": "antiferromagnetic"}, "notes_on_the_results": {"notes": ["The conductivity would be 2% higher without four-phonon scattering, and unchanged in the relaxation-time approximation.", "Our own correction for the longest sound waves, which phono3py's mesh samples poorly, gives 12% of the conductivity.", "By the fitted force constants, the lowest optical mode at Γ is 235 cm⁻¹, moving the atoms mostly along c, with 69% of its kinetic energy on V and 28% on Cr; and the lowest mode of the waves that double the cell, at q = (0, 1/2, 1), is 149 cm⁻¹, with 38% of its kinetic energy on V, 36% on Cr and 27% on O. A mode can be low because its atoms are heavy, so these shares needn't show which atom is held most loosely.", "A separate calculation of its harmonic spectrum, by frozen waves, found no imaginary mode at its own wavevectors."]}, "run_times": {"this_property": ["Drawing of randomly displaced supercells: 2 s on 4 vCPUs (Intel Xeon).", "r²SCAN+U single point, 74 runs (spin-polarised): from 30 s (60 atoms, 2×2×2 k-mesh) to 3.6 min (100 atoms, 18 k-points) on 16 vCPUs (AMD EPYC), summing to 97 min.", "PBEsol+U single point, 4 runs (20 atoms, spin-polarised): from 8 s (32 k-points, light settings) to 12 s (49 k-points) on 4 vCPUs (AMD EPYC), summing to 40 s.", "PBEsol+U single point (20 atoms, 242 k-points, spin-polarised): 11 s on 16 vCPUs (AMD EPYC).", "PBEsol+U search for the lowest filling of the orbitals, 2 runs (20 atoms, 16 k-points, spin-polarised, light settings): 4 to 50 s each on 4 vCPUs (AMD EPYC).", "PBEsol+U relaxation (20 atoms, 49 k-points, spin-polarised, 5 steps): 10 s on 16 vCPUs (AMD EPYC).", "PBEsol+U single point with band energies, 2 runs (20 atoms, 242 k-points, spin-polarised): 10 s (bands at 18 k-points) and 16 s (bands at 68 k-points) on 16 vCPUs (AMD EPYC).", "PBEsol+U DFPT permittivity and Born charges with their ground state (20 atoms, 196 k-points, further k-points of its own for the field's response, spin-polarised): 43 s on 16 vCPUs (AMD EPYC).", "phono3py and FourPhonon, phonon Boltzmann transport with three-phonon scattering and randomly sampled four-phonon processes, after a fit of force constants to given forces (10 atoms, 1,089 three-phonon q-points): 4.8 min on 16 vCPUs (AMD EPYC).", "Together these used 28 vCPU-hours."]}}